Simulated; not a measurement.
{"formula": "LaY3O6", "space_group": "Ia-3", "property": "core-level shift in X-ray photoemission", "of": {"line": "La 3d", "reference": "fcc lanthanum, in space group 225"}, "method": {"name": "r²SCAN without spin–orbit coupling, with a core electron taken out of one atom in a supercell of 40 atoms, and the valence electrons relaxed (ΔSCF). Our own script subtracts the reference crystal's result", "program": "VASP 6.6.1, with our DFT code and pydefect 0.10.1 for a charged supercell's images", "known_error": "We have set no line of La against a measurement, and it may miss by more than other elements' did. In our tests on 16 lines of oxides with a gap, 11 shifts were 0.4 to 1.5 eV above the measured ones, by 1.1 on average, and the others, which were Ti's and those of the narrow-gap Bi₂O₂Se, were up to 0.8 below them."}, "notes": ["The hole leaves the supercell charged. The screening part includes a correction of +0.63 eV for its periodic images, with the electrons' permittivity of 3.8 that our DFT code gives in r²SCAN.", "Counted from the valence band's top, as the known error's measurements of such crystals are too, a shift tells as much of that top as of the atom's charge. Counted from the Fermi level, as most spectra are, the line would lie higher by up to that top's real distance from the conduction band. The top is r²SCAN's, whose error differs between kinds of state, so a small shift between two crystals with unlike tops may be the functional's.", "A real line of La is often split, since a hole can change the filling of the f shell or couple to it, and this gives only one energy for it. The shell needn't screen the hole here as it does in the reference, which can itself shift the line by 1 eV or more. In our tests, a second code's shift was 0.7 eV lower than VASP's for La in LaN, and 1.2 for Ce in CeO₂.", "A positive shift is a higher binding energy than the reference's. The initial-state part is from the level's depth in the ground state, and the screening part is positive where the hole is screened less well than in the reference. Satellites, vibrations and surfaces are left out.", "The level's depth is from the crystal's own cell, and the screening part from two runs of the supercell with the same settings, with the hole and without. There the hole's atom is a species of its own, and the others may have softer PAW files.", "The reference was calculated at its structure as relaxed in r²SCAN.", "The remaining notes are on the crystal's structure and ground state.", "The gap in r²SCAN is typically 20 to 30% too narrow, by our tests."], "values": {"binding_energy_shift_eV": 0.01, "initial_state_part_eV": -4.36, "screening_part_eV": 4.37, "counted_from": "the valence band's top", "reference_counted_from": "the Fermi level"}, "structure": {"cell": {"a": 10.801}, "sites": [["La", "8a", 0, 0, 0], ["Y", "24d", 0.2787, 0, 0.25], ["O", "48e", 0.1046, 0.1466, 0.6312]], "relaxed_in": "r²SCAN", "starting_structure": "an ordered model of a disordered alloy, made by putting other elements into a structure from the Materials Project or the Crystallography Open Database and relaxing it with the learned potential PET-OMat"}, "ground_state": {"method": "r²SCAN", "program": "our DFT code", "energy_above_hull_meV_per_atom": 26, "magnetic_order": "none"}, "notes_on_the_results": {"notes": ["Only the shift is given, since we have no measured line of the reference to set a scale."]}, "run_times": {"this_property": ["Our DFT code, r²SCAN DFPT permittivity and Born charges with their ground state (40 atoms, 3×3×3 k-mesh, further k-points of its own for the field's response): 27 s on 16 vCPUs (AMD EPYC).", "pydefect, image-charge correction: 2 s on 4 vCPUs (AMD EPYC).", "Its runs, timed or not, include those on its reference."]}}